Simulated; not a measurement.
{"formula": "CaAl2F8", "space_group": "C2/c", "property": "spin–orbit splittings at the band edges", "method": {"name": "r²SCAN with spin–orbit coupling", "program": "dft", "known_error": "In our tests on 11 semiconductors with no atom heavier than tellurium, r²SCAN's split-off energies were typically 5% under the measured ones (in Carrier and Wei, arXiv:cond-mat/0403409), while its gaps are usually too narrow, and its spin splittings have had only one test against measurement (Sakano et al., arXiv:1205.3005)."}, "notes": ["The bands, and so the gap, were made self-consistent with spin–orbit coupling, with no atom moved.", "The crystal has an inversion, which with time reversal keeps every level twofold, so no band's spins are split.", "Coordinates of k are in the reciprocal axes of the conventional cell.", "The remaining notes are on the crystal's structure and ground state.", "The gap of a halide in r²SCAN is typically 25 to 35% too narrow, by our tests."], "values": {"r²SCAN_gap_without_the_coupling_eV": 8.39, "r²SCAN_gap_with_the_coupling_eV": 8.39, "valence_top_at": "zone-boundary point k = (0, 1, 0)", "conduction_bottom_at": "Γ", "valence_spin_splitting_meV": 0, "valence_spin_splitting_coefficient_α_eV_Å": 0, "conduction_spin_splitting_meV": 0, "conduction_spin_splitting_coefficient_α_eV_Å": 0}, "structure": {"cell": {"a": 6.694, "b": 10.812, "c": 7.459, "beta": 91.68}, "sites": [["Ca", "4e", 0, 0.0345, 0.25], ["Al", "4c", 0.25, 0.25, 0], ["Al", "4e", 0, 0.3714, 0.25], ["F", "8f", 0.0374, 0.3518, 0.0103], ["F", "8f", 0.0793, 0.1218, 0.9674], ["F", "8f", 0.1915, 0.4751, 0.2866], ["F", "8f", 0.1925, 0.2387, 0.2417]], "relaxed_in": "r²SCAN", "starting_structure": "a calculated one from the Alexandria database"}, "ground_state": {"method": "r²SCAN", "program": "dft", "energy_above_hull_meV_per_atom": 72, "magnetic_order": "none"}, "notes_on_the_results": {"notes": ["Without the coupling, neither edge is a threefold level that lies clear of the other bands, so no split-off energy is given."]}, "run_times": {"this_property": ["r²SCAN+SOC single point with band energies (22 atoms, 45 k-points, with a search for the band edges over many further k-points): 21 s on 16 vCPUs (AMD EPYC)."]}}